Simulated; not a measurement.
{"formula": "Cu6Au5Ge", "space_group": "Immm", "property": "relaxed structure and formation energy", "method": {"name": "r²SCAN", "program": "dft", "known_error": "On alloys and other crystals with few anions or none in our tests, it missed measured formation enthalpies by 0.05 eV per atom and volumes by 1.5% on average. Its competing phases and elements may have used any of our builds. Put on one zero, their energies agreed within 0.13 meV per atom in nine of ten, but about one magnetic run in fifty ended in another state."}, "notes": ["The values with spin–orbit coupling rest on a further run, with no atom moved. All the others leave it out.", "The hull is built from a list of measured and predicted phases of these elements, in the same method. Most of those were relaxed by a learned potential and then loosely by DFT, which in a few left the potential's cell as it was.", "In our tests the cohesive energies of 22 transition metals missed by 0.4 eV per atom on average, and a compound carries its elements' errors in proportion.", "The states at the Fermi level are averaged over about 0.1 eV.", "A label such as Cu1 counts that element's sites, in the structure's order.", "The formation energy is relative to fcc Cu, fcc Au and diamond Ge.", "Our list of phases has no other structure of this formula, so none was compared."], "structure": {"cell": {"a": 4.363, "b": 6.048, "c": 13.078}, "sites": [["Cu", "4g", 0, 0.2787, 0], ["Cu", "8l", 0, 0.234, 0.3412], ["Au", "2b", 0, 0.5, 0.5], ["Au", "4i", 0, 0, 0.1615], ["Au", "4j", 0.5, 0, 0.3181], ["Ge", "2c", 0.5, 0.5, 0]], "relaxed_in": "r²SCAN", "before_relaxation": {"source": "a calculated one from the Alexandria database", "space_group": "Immm", "cell": {"a": 4.294, "b": 6.494, "c": 12.859}, "sites": [["Cu", "4g", 0, 0.2775, 0], ["Cu", "8l", 0, 0.2365, 0.3412], ["Au", "2b", 0, 0.5, 0.5], ["Au", "4i", 0, 0, 0.1606], ["Au", "4j", 0.5, 0, 0.3191], ["Ge", "2c", 0.5, 0.5, 0]]}}, "values": {"formation_energy_eV_per_atom": -0.014, "energy_above_hull_meV_per_atom": 34, "cohesive_energy_eV_per_atom": 3.71, "band_gap_eV": 0.0, "states_at_fermi_level_per_eV_per_atom": 0.27, "unenhanced_sommerfeld_coefficient_mJ_per_K2_per_mol_of_atoms": 0.64, "density_g_per_cm3": 13.85, "volume_Å3_per_atom": 14.38, "magnetic_order": "none", "formation_energy_with_spin_orbit_eV_per_atom": -0.021, "band_gap_with_spin_orbit_eV": 0.0, "states_at_fermi_level_with_spin_orbit_per_eV_per_atom": 0.28, "dimensions_of_bonding": 3, "is_polar": false, "nearest_neighbours_Å": {"Cu–Ge": 2.51, "Cu–Au": 2.62}, "neighbours": {"Cu1": "2 Ge at 2.56 Å, 5 Cu (1 at 2.68 and 4 at 3.01 Å) and 6 Au (2 at 2.70, 2 at 2.73 and 2 at 2.76 Å)", "Cu2": "1 Ge at 2.51 Å, 7 Au at 2.62 to 2.74 Å and 3 Cu (1 at 2.83 and 2 at 3.01 Å)", "Au1": "8 Cu (4 at 2.63 and 4 at 2.76 Å), 2 Ge at 3.02 Å and 4 Au at 3.04 Å", "Au2": "8 Cu (2 at 2.70, 4 at 2.71 and 2 at 2.74 Å) and 6 Au (2 at 2.99 and 4 at 3.04 Å)", "Au3": "8 Cu (4 at 2.62, 2 at 2.63 and 2 at 2.73 Å) and 4 Au (2 at 2.99 and 2 at 3.04 Å)", "Ge": "8 Cu (4 at 2.51 and 4 at 2.56 Å) and 2 Au at 3.02 Å"}, "lowest_mixture_of_other_formulas": [{"formula": "CuAu", "space_group": "P4/mmm", "share_of_atoms": 0.75, "formation_energy_eV_per_atom": -0.055, "structure_is_from": "the Materials Project"}, {"formula": "Cu3Au", "space_group": "Pm-3m", "share_of_atoms": 0.167, "formation_energy_eV_per_atom": -0.041, "structure_is_from": "the Materials Project"}, {"formula": "Ge", "share_of_atoms": 0.083}], "energy_above_that_mixture_meV_per_atom": 34}, "notes_on_the_results": {"notes": ["DFT reaches this structure both by itself and after a learned potential has taken the relaxation's first steps. No distortion of lower symmetry was looked for, except any that an order of spins or orbitals brings, so the crystal may be unstable against one.", "No lower state came from starting with parallel spins."]}, "run_times": {"relaxation_and_ground_state": ["The learned potential PET-MAD, first guess at the structure, which DFT may not use (12 atoms): 16 s on 4 vCPUs (Intel Xeon).", "r²SCAN single point, 9 runs (12 atoms): from 11 s (48 k-points, spin-polarised) to 36 s (480 k-points) on 4 vCPUs (Intel Xeon), summing to 3.7 min.", "r²SCAN single point (12 atoms, 540 k-points): 31 s on 16 vCPUs (Intel Xeon).", "r²SCAN relaxation, 6 runs (12 atoms): from 9 s (120 k-points, 5 steps) to 55 s (480 k-points, 10 steps) on 16 vCPUs, summing to 2.7 min.", "r²SCAN single point with band energies (12 atoms, 243 k-points, bands at 220 k-points): 15 s on 16 vCPUs (AMD EPYC).", "r²SCAN single point with density of states (12 atoms, 135 k-points, 1,080-point k-mesh for the density of states): 37 s on 16 vCPUs (Intel Xeon).", "r²SCAN+SOC single point with density of states (12 atoms, 135 k-points, 1,080-point k-mesh for the density of states): 34 s on 16 vCPUs (AMD EPYC).", "Together these used 91 vCPU-minutes."]}}